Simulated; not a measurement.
{"formula": "Sr2CoWO6", "space_group": "C2/m", "property": "altermagnetism and spin splitting", "method": {"name": "r²SCAN+U (U = 2.3 eV on Co and 3 eV on W)", "program": "dft", "known_error": "Its classing of a given order agreed with a second analysis for all 137 antiferromagnets in our tests, so it is as sure as the calculated order and structure."}, "notes": ["The values leave out spin–orbit coupling.", "The remaining notes are on the crystal's structure and ground state.", "A measured crystal that otherwise matches it is reported with a distortion to a lower symmetry, which the calculated one lacks.", "In our tests on oxides, the gap in r²SCAN with a U missed measured ones by 0.5 eV on average, and was about as often too wide as too narrow.", "r²SCAN+U can choose the wrong magnetic order, or give one to a crystal that really has none.", "With a U, an order of the d orbitals can distort a crystal far more than it really does."], "structure": {"cell": {"a": 9.717, "b": 5.596, "c": 5.647, "beta": 125.52}, "sites": [["Sr", "4i", 0.2512, 0, 0.7556], ["Co", "2a", 0, 0, 0], ["W", "2d", 0, 0.5, 0.5], ["O", "4i", 0.2608, 0, 0.3175], ["O", "8j", 0.03, 0.2595, 0.7683]], "relaxed_in": "r²SCAN+U (U = 2.3 eV on Co and 3 eV on W)", "starting_structure": "a calculated one from the Materials Project"}, "values": {"is_altermagnet": false, "largest_spin_moment_within_a_sphere_μB": 2.62}, "measured": ["Measured on Sr2CoWO6 (P21/c): ordered moment 2.35 μB (powder, for Co, 4 K, neutron diffraction)."], "ground_state": {"method": "r²SCAN+U", "program": "dft", "energy_above_hull_meV_per_atom": 0, "magnetic_order": "antiferromagnetic"}, "notes_on_the_results": {"notes": ["In the calculated order, spins are opposed in 2/5 of the Co–Co pairs at 5.60 Å and in all at 5.65 Å. The real crystal's pattern can be another.", "It isn't an altermagnet, since a translation takes one spin's atoms to the other's, which makes the two spins' bands the same at every k-point. None of the orders that were searched is one.", "The remaining notes are on the crystal's structure and ground state.", "The crystal's relaxation began in space group Fm-3m with 10 atoms in the primitive cell, and didn't keep that symmetry."]}}